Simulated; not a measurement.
{"formula": "CaCu4P2", "space_group": "P4_2/mnm", "property": "vacancy", "of": {"defect": "Ca vacancy", "charge": 0}, "method": {"name": "r²SCAN supercell, relaxed in a fixed cell", "program": "dft", "known_error": "In 25 pure metals the vacancy's energy was 0.3 eV from the measured one on average and up to 1.1 eV off; no alloy or metallic compound was checked, and of magnetic compounds only two oxides, whose O vacancies were 0.3 and 0.9 eV too high."}, "notes": ["It is in a supercell of 56 atoms that repeats every 10.3 Å.", "In the compound the chemical potential of Ca is at most its element's, and wherever it is lower, the vacancy costs less by as much."], "caution": "Some of these results are doubtful; see the notes after them.", "values": {"formation_energy_with_its_atom_put_in_its_element_eV": 3.43, "the_same_with_no_atom_moved_eV": 3.52, "element_as": "fcc Ca (space group Fm-3m)", "change_of_net_moment_muB": 0.0}, "structure": {"cell": {"a": 7.256, "c": 3.769}, "sites": [["Ca", "2a", 0, 0, 0], ["Cu", "8i", 0.1639, 0.5834, 0], ["P", "4f", 0.2805, 0.2805, 0]], "relaxed_in": "r²SCAN", "starting_structure": "a calculated one from the Materials Project"}, "ground_state": {"method": "r²SCAN", "program": "dft", "energy_above_hull_meV_per_atom": 0, "magnetic_order": "none"}, "notes_on_the_results": {"notes": ["The energy with no atom moved is rough, since it adds the gain by relaxing as found on the relaxation's coarser k-points.", "Relaxing moves the nearest atoms: 6 P by 0.01 Å inwards on average; 12 Cu by 0.04 Å inwards on average.", "The final run's finer k-points lowered the vacancy's energy by 0.10 eV, which is included. A learned potential (PET-OMat) gave DFT its first guess, and found no other low minimum by pushing the atoms around this vacancy.", "The remaining notes are on the crystal's structure and ground state.", "Learned potentials relaxed some other structures of this formula and put them higher, and DFT didn't calculate them, so one may still be lower."]}, "run_times": {"this_property": ["The learned potential PET-OMat, relaxations of a supercell with a vacancy (55 atoms, 1 defect position): 34 s on 16 vCPUs (AMD EPYC).", "r²SCAN relaxation in a fixed cell, 2 runs (3×3×3 k-mesh): 19 s (55 atoms, 3 steps) and 23 s (56 atoms, 4 steps) on 16 vCPUs (AMD EPYC).", "r²SCAN single point, 5 runs: from 12 s (14 atoms, 800 k-points) to 3.0 min (55 atoms, 200 k-points) on 16 vCPUs (AMD EPYC), summing to 4.5 min.", "r²SCAN single point (14 atoms, 108 k-points): 12 s on 4 vCPUs (AMD EPYC).", "Together these used 93 vCPU-minutes.", "Its runs, timed or not, include those on the perfect crystal, but not any shared ones behind its element's energy."]}}